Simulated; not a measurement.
{"series": "Wurtzites with 1 Ca on cation sites and 1 O on anion sites, in a cell of 48 formula units, stress-free", "what_changes": "the host", "about": "These values are gathered from the members' own records, and the series may have further members that aren't given here. A pair of members is compared in the methods that have both. The methods disagree on it if two put it in opposite orders, each by more than any stated margin, and it's otherwise too close to tell if one is within that margin. Signs are counted likewise. A percentage is null where the mean size is within the margin. Agreement between methods doesn't show that they're right.", "quantities": [{"quantity": "the rock salt phase's energy over the wurtzite phase's, in meV per formula unit", "methods_and_checks": ["DFT, from structures that the learned potential PET-MAD proposed. Each semilocal functional has its own relaxations, and any other method is a single point on those of r²SCAN+rVV10. Rock salt's cations are always quasi-random. The nearest checks against measurements follow, for r²SCAN+rVV10. The dopant's share past which rock salt is lower than wurtzite, against where it first appears in films: 33% off on 4 values (mark 25%). This missed our marks. It's 49% against 35 to 40% in AlScN, 37% against 58% in ZnMgO, and 19% against 30% in AlCrN."], "members": [{"member": "AlN", "r²SCAN+rVV10": 310.7, "r²SCAN": 352.2, "PBEsol": 217.8, "LDA": 203.0, "HSE06": 302.9}, {"member": "Al0.75Sc0.25N", "r²SCAN+rVV10": 164.6, "r²SCAN": 209.1, "PBEsol": 83.5, "LDA": 62.1, "HSE06": 170.4}, {"member": "Al0.67Sc0.33N", "r²SCAN+rVV10": 112.9, "r²SCAN": 157.7, "PBEsol": 41.0, "LDA": 18.2, "HSE06": 123.1}], "agreement": {"margin": 2.0, "all methods": {"on_each_member's_sign": {"agree": 3, "disagree": 0}, "on_each_pair's_order": {"agree": 3, "disagree": 0}}, "r²SCAN against r²SCAN+rVV10": {"on_each_member's_sign": {"agree": 3, "disagree": 0}, "on_each_pair's_order": {"agree": 3, "disagree": 0}, "mean_difference": 43.6, "mean_absolute_difference_as_percent_of_the_mean_size": 22.2, "mean_absolute_difference_in_changes_between_members_as_percent_of_their_mean_size": 1.7}, "PBEsol against r²SCAN+rVV10": {"on_each_member's_sign": {"agree": 3, "disagree": 0}, "on_each_pair's_order": {"agree": 3, "disagree": 0}, "mean_difference": -82.0, "mean_absolute_difference_as_percent_of_the_mean_size": 41.8, "mean_absolute_difference_in_changes_between_members_as_percent_of_their_mean_size": 10.6}, "LDA against r²SCAN+rVV10": {"on_each_member's_sign": {"agree": 3, "disagree": 0}, "on_each_pair's_order": {"agree": 3, "disagree": 0}, "mean_difference": -102.0, "mean_absolute_difference_as_percent_of_the_mean_size": 51.8, "mean_absolute_difference_in_changes_between_members_as_percent_of_their_mean_size": 6.6}, "HSE06 against r²SCAN+rVV10": {"on_each_member's_sign": {"agree": 3, "disagree": 0}, "on_each_pair's_order": {"agree": 3, "disagree": 0}, "mean_difference": 2.73, "mean_absolute_difference_as_percent_of_the_mean_size": 4.0, "mean_absolute_difference_in_changes_between_members_as_percent_of_their_mean_size": 9.1}}}, {"quantity": "the wurtzite phase's gap, in eV", "methods_and_checks": ["DFT, from structures that the learned potential PET-MAD proposed. Each semilocal functional has its own relaxations, and any other method is a single point on those of r²SCAN+rVV10. The gap counts a defect's level. The nearest checks against measurements follow. The HSE06 gap, against AlScN, AlBN, AlYN and ZnMgO films: 12% off on 13 values (mark 10%); the changes are 39% off; 7 of 8 go the right way. This missed our marks."], "members": [{"member": "AlN", "r²SCAN+rVV10": 4.45, "r²SCAN": 4.47, "PBEsol": 3.73, "LDA": 4.01, "HSE06": 5.25}, {"member": "Al0.75Sc0.25N", "r²SCAN+rVV10": 3.62, "r²SCAN": 3.64, "PBEsol": 3.17, "LDA": 3.14, "HSE06": 4.56}, {"member": "Al0.67Sc0.33N", "r²SCAN+rVV10": 3.76, "r²SCAN": 3.8, "PBEsol": 3.25, "LDA": 3.19, "HSE06": 4.63}], "agreement": {"margin": 0.03, "all methods": {"on_each_member's_sign": {"agree": 3, "disagree": 0}, "on_each_pair's_order": {"agree": 3, "disagree": 0}}, "r²SCAN against r²SCAN+rVV10": {"on_each_member's_sign": {"agree": 3, "disagree": 0}, "on_each_pair's_order": {"agree": 3, "disagree": 0}, "mean_difference": 0.0267, "mean_absolute_difference_as_percent_of_the_mean_size": 0.7, "mean_absolute_difference_in_changes_between_members_as_percent_of_their_mean_size": 2.4}, "PBEsol against r²SCAN+rVV10": {"on_each_member's_sign": {"agree": 3, "disagree": 0}, "on_each_pair's_order": {"agree": 3, "disagree": 0}, "mean_difference": -0.56, "mean_absolute_difference_as_percent_of_the_mean_size": 14.2, "mean_absolute_difference_in_changes_between_members_as_percent_of_their_mean_size": 32.5}, "LDA against r²SCAN+rVV10": {"on_each_member's_sign": {"agree": 3, "disagree": 0}, "on_each_pair's_order": {"agree": 3, "disagree": 0}, "mean_difference": -0.497, "mean_absolute_difference_as_percent_of_the_mean_size": 12.6, "mean_absolute_difference_in_changes_between_members_as_percent_of_their_mean_size": 15.7}, "HSE06 against r²SCAN+rVV10": {"on_each_member's_sign": {"agree": 3, "disagree": 0}, "on_each_pair's_order": {"agree": 3, "disagree": 0}, "mean_difference": 0.87, "mean_absolute_difference_as_percent_of_the_mean_size": 22.1, "mean_absolute_difference_in_changes_between_members_as_percent_of_their_mean_size": 16.9}}}, {"quantity": "the barrier to uniform reversal by the layered hexagonal structure, in meV per formula unit", "methods_and_checks": ["DFT, from structures that the learned potential PET-MAD proposed. Each semilocal functional has its own relaxations, and any other method is a single point on those of r²SCAN+rVV10. A barrier is its top over the starting state, so it leaves out the larger climb from any lower structure on the way. Barriers have no measured values. The nearest checks against measurements follow, for r²SCAN+rVV10. The steepest slope of a uniform reversal's energy against its polarisation, in stress-free cells, against alloy films' coercive fields: 4.0 times as large on 9 values (mark 50%). This missed our marks. In clamped AlScN it's 6 times. Films switch by nuclei and moving walls. That slope's relative changes, against those of coercive fields: the changes are 39% off; 12 of 14 go the right way. This met our marks."], "members": [{"member": "AlN", "r²SCAN+rVV10": 218.7, "r²SCAN": 227.6, "PBEsol": 186.1, "LDA": 184.8, "HSE06": 216.5}, {"member": "Al0.75Sc0.25N", "r²SCAN+rVV10": 127.5, "r²SCAN": 136.7, "PBEsol": 94.1, "LDA": 88.6, "HSE06": 126.1}, {"member": "Al0.67Sc0.33N", "r²SCAN+rVV10": 84.9, "r²SCAN": 93.9, "PBEsol": 57.3, "LDA": 51.0, "HSE06": 84.4}], "agreement": {"margin": 2.0, "all methods": {"on_each_member's_sign": {"agree": 3, "disagree": 0}, "on_each_pair's_order": {"agree": 3, "disagree": 0}}, "r²SCAN against r²SCAN+rVV10": {"on_each_member's_sign": {"agree": 3, "disagree": 0}, "on_each_pair's_order": {"agree": 3, "disagree": 0}, "mean_difference": 9.03, "mean_absolute_difference_as_percent_of_the_mean_size": 6.3, "mean_absolute_difference_in_changes_between_members_as_percent_of_their_mean_size": 0.2}, "PBEsol against r²SCAN+rVV10": {"on_each_member's_sign": {"agree": 3, "disagree": 0}, "on_each_pair's_order": {"agree": 3, "disagree": 0}, "mean_difference": -31.2, "mean_absolute_difference_as_percent_of_the_mean_size": 21.7, "mean_absolute_difference_in_changes_between_members_as_percent_of_their_mean_size": 4.3}, "LDA against r²SCAN+rVV10": {"on_each_member's_sign": {"agree": 3, "disagree": 0}, "on_each_pair's_order": {"agree": 3, "disagree": 0}, "mean_difference": -35.6, "mean_absolute_difference_as_percent_of_the_mean_size": 24.8, "mean_absolute_difference_in_changes_between_members_as_percent_of_their_mean_size": 3.7}, "HSE06 against r²SCAN+rVV10": {"on_each_member's_sign": {"agree": 3, "disagree": 0}, "on_each_pair's_order": {"agree": 3, "disagree": 0}, "mean_difference": -1.37, "mean_absolute_difference_as_percent_of_the_mean_size": 1.0, "mean_absolute_difference_in_changes_between_members_as_percent_of_their_mean_size": 1.3}}}, {"quantity": "the barrier on the lowest free path found, in meV per formula unit", "methods_and_checks": ["DFT, from structures that the learned potential PET-MAD proposed. Each semilocal functional has its own relaxations, and any other method is a single point on those of r²SCAN+rVV10. A barrier is its top over the starting state, so it leaves out the larger climb from any lower structure on the way. On a free path the rows of atoms needn't reverse in step, so its barrier depends on the cell's size. The main method is r²SCAN+rVV10. The other methods have only the saddle that is highest in the main one. Barriers have no measured values. The nearest checks against measurements follow, for r²SCAN+rVV10. The steepest slope of a uniform reversal's energy against its polarisation, in stress-free cells, against alloy films' coercive fields: 4.0 times as large on 9 values (mark 50%). This missed our marks. In clamped AlScN it's 6 times. Films switch by nuclei and moving walls. That slope's relative changes, against those of coercive fields: the changes are 39% off; 12 of 14 go the right way. This met our marks."], "members": [{"member": "AlN", "r²SCAN+rVV10": 86.2, "r²SCAN": 82.8, "PBEsol": 84.0, "LDA": 87.1, "HSE06": 83.3}, {"member": "Al0.75Sc0.25N", "r²SCAN+rVV10": 77.9, "r²SCAN": 75.5, "PBEsol": 73.5, "LDA": 75.6, "HSE06": 75.0}, {"member": "Al0.67Sc0.33N", "note": "Its own record lists a doubt. In LDA no saddle was found near the free path's top, so it has no value there.", "r²SCAN+rVV10": 65.0, "r²SCAN": 62.2, "PBEsol": 61.2, "HSE06": 61.2}], "agreement": {"margin": 2.0, "all methods": {"on_each_member's_sign": {"agree": 3, "disagree": 0}, "on_each_pair's_order": {"agree": 3, "disagree": 0}}, "r²SCAN against r²SCAN+rVV10": {"on_each_member's_sign": {"agree": 3, "disagree": 0}, "on_each_pair's_order": {"agree": 3, "disagree": 0}, "mean_difference": -2.87, "mean_absolute_difference_as_percent_of_the_mean_size": 3.8, "mean_absolute_difference_in_changes_between_members_as_percent_of_their_mean_size": 4.7}, "PBEsol against r²SCAN+rVV10": {"on_each_member's_sign": {"agree": 3, "disagree": 0}, "on_each_pair's_order": {"agree": 3, "disagree": 0}, "mean_difference": -3.47, "mean_absolute_difference_as_percent_of_the_mean_size": 4.5, "mean_absolute_difference_in_changes_between_members_as_percent_of_their_mean_size": 10.4}, "HSE06 against r²SCAN+rVV10": {"on_each_member's_sign": {"agree": 3, "disagree": 0}, "on_each_pair's_order": {"agree": 3, "disagree": 0}, "mean_difference": -3.2, "mean_absolute_difference_as_percent_of_the_mean_size": 4.2, "mean_absolute_difference_in_changes_between_members_as_percent_of_their_mean_size": 4.2}, "LDA against r²SCAN+rVV10": {"on_each_member's_sign": {"agree": 2, "disagree": 0}, "on_each_pair's_order": {"agree": 1, "disagree": 0}, "mean_difference": -0.7, "mean_absolute_difference_as_percent_of_the_mean_size": 2.0, "mean_absolute_difference_in_changes_between_members_as_percent_of_their_mean_size": 38.6}}}, {"quantity": "the polarisation that reverses by the layered hexagonal structure, in μC/cm²", "methods_and_checks": ["DFT, from structures that the learned potential PET-MAD proposed. Each semilocal functional has its own relaxations, and any other method is a single point on those of r²SCAN+rVV10. The nearest checks against measurements follow, for r²SCAN+rVV10. The polarisation, against the remanent one of AlScN, AlBN, AlYN, AlGdN, GaScN and ZnMgO films: 7% off on 15 values (mark 10%); the changes are 37% off; 6 of 6 go the right way. This met our marks."], "members": [{"member": "AlN", "r²SCAN+rVV10": 132.0, "r²SCAN": 131.8, "PBEsol": 130.9, "LDA": 133.0}, {"member": "Al0.75Sc0.25N", "r²SCAN+rVV10": 115.2, "r²SCAN": 115.5, "PBEsol": 113.8, "LDA": 114.7}, {"member": "Al0.67Sc0.33N", "r²SCAN+rVV10": 107.0, "r²SCAN": 108.0, "PBEsol": 104.8, "LDA": 104.7}], "agreement": {"margin": 0.3, "all methods": {"on_each_member's_sign": {"agree": 3, "disagree": 0}, "on_each_pair's_order": {"agree": 3, "disagree": 0}}, "r²SCAN against r²SCAN+rVV10": {"on_each_member's_sign": {"agree": 3, "disagree": 0}, "on_each_pair's_order": {"agree": 3, "disagree": 0}, "mean_difference": 0.367, "mean_absolute_difference_as_percent_of_the_mean_size": 0.4, "mean_absolute_difference_in_changes_between_members_as_percent_of_their_mean_size": 4.8}, "PBEsol against r²SCAN+rVV10": {"on_each_member's_sign": {"agree": 3, "disagree": 0}, "on_each_pair's_order": {"agree": 3, "disagree": 0}, "mean_difference": -1.57, "mean_absolute_difference_as_percent_of_the_mean_size": 1.3, "mean_absolute_difference_in_changes_between_members_as_percent_of_their_mean_size": 4.4}, "LDA against r²SCAN+rVV10": {"on_each_member's_sign": {"agree": 3, "disagree": 0}, "on_each_pair's_order": {"agree": 3, "disagree": 0}, "mean_difference": -0.6, "mean_absolute_difference_as_percent_of_the_mean_size": 1.1, "mean_absolute_difference_in_changes_between_members_as_percent_of_their_mean_size": 13.2}}}]}